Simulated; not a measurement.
{"formula": "InP", "space_group": "F-43m", "property": "point defect", "of": {"defect": "K on In's site"}, "method": {"name": "HSE06 supercell at one k-point, with the atoms relaxed from where r²SCAN+rVV10 left them after a search in PBEsol, and corrected for its size, with r²SCAN+rVV10's changes of energy in a larger supercell of 128 atoms", "program": "VASP 6.6.1, with our DFT code for the band gap and the permittivities, our DFT code for the step to the valence-band top, and pydefect 0.10.1 for the correction", "known_error": "This sort of defect wasn't checked systematically, but donors' levels deeper than 0.1 eV were 0.3 eV from measured ones on average, and anion vacancies' 0.5 eV; it binds localised holes less deeply than our study in r²SCAN, by up to 2 eV in the widest gaps; those tests had no larger supercell and no relaxation in the hybrid. This method failed a later check on impurities of many sorts, though it would have passed without the cases in Ge. It missed 11 of 52 measured levels, and we allowed at most a fifth. With each missed one put at a band edge, it was off by 17% of the gap on average, and a guess of mid-gap by 24%. That leaves out 54 more, which it hadn't settled or hadn't been run for. Of the 33 in hosts other than Ge it missed 2, and was off by 9%, against that guess's 24%. Any check of this hybrid's levels against measurement, here or in the notes, used r²SCAN's step from the supercell's highest filled level to the valence-band top. None was repeated with the hybrid's own step, which is used here. That step is calculated in our DFT code, and is taken to be the same in VASP."}, "notes": ["Charges from 0 to −2 were calculated, in a supercell of 54 atoms whose images lie 12.5 Å apart. There, at one mean-value k-point, away from Γ, VASP relaxed nine defect structures with PBEsol, and then, with r²SCAN+rVV10, the best at each charge that the defect held. A relaxation stops, often at its first step in the second functional, once it is predicted to gain under 4 meV more in the first or 8 meV in the second, and that gain is counted. One that runs out of steps may have up to 50 meV left. The size correction (after Kumagai and Oba) uses a static permittivity of 12.5."], "caution": "The crystal's structure or ground state is in some doubt; see the notes after the results.", "values": {"host_band_gap_eV": 1.42, "stable_charges": null, "transition_levels": [{"charges": "0/-1", "above_valence_band_eV": null, "below_conduction_band_eV": null}, {"charges": "-1/-2", "above_valence_band_eV": 0.92, "below_conduction_band_eV": 0.49}]}, "structure": {"cell": {"a": 5.886}, "sites": [["In", "4a", 0, 0, 0], ["P", "4c", 0.25, 0.25, 0.25]], "relaxed_in": "r²SCAN+rVV10", "starting_structure": "a measured one from the Crystallography Open Database"}, "ground_state": {"method": "r²SCAN+rVV10", "program": "our DFT code", "energy_above_hull_meV_per_atom": 0, "magnetic_order": "none"}, "notes_on_the_results": {"notes": ["VASP then relaxed the perfect cell and four of the defect's structures in HSE06, on the same lattice but without dispersion forces. The perfect cell's atoms hardly moved. The valence-band top is the perfect cell's highest level, moved by HSE06's own step from its k-point to the true top, and the gap of 1.4 eV is HSE06's by our DFT code. The step from the perfect cell's highest filled level to the valence-band top is 0.14 eV, by two HSE06 runs in our DFT code on r²SCAN+rVV10's structures: the perfect supercell at its one k-point, and the crystal's own cell on a k-mesh. Having only one k-point shifts that level, usually downwards through the exact exchange, and counting the step from it cancels that error.", "With r²SCAN+rVV10, VASP also relaxed the states that are stable or nearly so in a larger supercell, of 128 atoms whose images lie 16.6 Å apart, and corrected them likewise. That changed their energies by +0.57 eV at 0, +0.10 eV at −1 and −0.09 eV at −2. HSE06 wasn't run in that cell, and its energies at those charges are given the same changes. A still larger cell might move a level by up to as much again, either way.", "The level (−1/−2) lies 0.92 eV above the valence-band top and 0.49 eV below the conduction-band bottom.", "At a charge of −2, it has 4 P at 2.86 to 2.97 Å and 1 In at 3.47 Å, where In had 4 P at 2.55 Å, and lies 1.0 Å off the site, and one P atom has moved 1.3 Å away from the defect's site. At a charge of −1, with one unpaired electron and 59% of the atoms' spin on two P, it has 4 P at 2.82 to 3.01 Å, where In had 4 P at 2.55 Å, and lies 1.0 Å off the site, and one P atom has moved 0.9 Å away from the defect's site. At a charge of 0, it has 6 P at 2.95 to 3.56 Å and 2 In at 3.48 Å, where In had 4 P at 2.55 Å, and lies 1.3 Å off the site, and one P atom has moved 1.4 Å away from the defect's site, and two P have formed a bond of 2.28 Å.", "The defect's own relaxation in HSE06 gained 0.02 eV at 0, 0.01 eV at −1 and 0.02 eV at −2. With self-interaction taken out, the study in r²SCAN traps a hole 1.04 eV from the valence-band top, at a charge of −1. Methods can differ by half an eV or more on such a carrier, even on one structure.", "No figures are given for its capture of a hole at a charge of −1, since the larger supercell changed the energies of the two charges very unequally, but the atoms' relaxation between them was calculated only in the smaller one.", "No run was made at a positive charge, since the search stops where PBEsol shows no level of the defect's own for more holes, so such a state isn't ruled out.", "This K has no valence electron left to give once the defect's charge is −2, so at 0 the further holes are on the host's atoms. At a charge of 0 the larger supercell changed the energy by far more than is usual, so the two cells may have relaxed to different structures, and the energies and levels there are less sure. Only the nearest neighbours are listed, so longer bonds may be left out.", "The functionals r²SCAN+rVV10, HSE06 and DD-RSH-CAM agree that this defect can turn negative (an acceptor level), and that it is stable at a charge of 0, −1 and −2. A level counts here however deep it is, and needn't dope the crystal. Further charges may be stable in each. Of the levels that can be compared, (−1/−2) differs most: r²SCAN+rVV10, HSE06 and DD-RSH-CAM put it 73%, 65% and 73% of the way up their gaps, and differ by 8% of the gap. Levels that aren't settled in r²SCAN+rVV10 are left out of this comparison, and the functionals may differ more on those. These results aren't independent: each hybrid starts from r²SCAN+rVV10's structures and spins and tries no other charge, and r²SCAN+rVV10 takes HSE06's band edges. In this comparison HSE06's valence-band top rests on its own step from the supercell's k-point, and DD-RSH-CAM's on r²SCAN's, which can by itself part their levels.", "This study doesn't settle the level (0/−1) or the stable charges, so no value is given for them.", "The remaining notes are on the crystal's structure and ground state.", "At its size, the gap in r²SCAN+rVV10 is typically 20 to 40% too narrow, by our tests, and can be under half the real one."]}, "run_times": {"this_property": ["Our DFT code, r²SCAN single point, 2 runs (2 atoms): 2 s (6×6×6 k-mesh) and 3 s (9×9×9 k-mesh) on 4 vCPUs (Intel Xeon).", "Our DFT code, r²SCAN single point with band energies, 3 runs (2 atoms): from 4 s (7×7×7 k-mesh, bands at 4 k-points) to 7 s (6×6×6 k-mesh, bands at 45 k-points) on 4 vCPUs, summing to 17 s.", "Our DFT code, HSE06 single point with band energies (2 atoms, 7×7×7 k-mesh, bands at 2 k-points): 11 s on 16 vCPUs (AMD EPYC).", "Our DFT code, r²SCAN DFPT Γ-point phonons, permittivity and Born charges with their ground state (2 atoms, 432 k-points, 2,000-point k-mesh for the density and further k-points of its own for the field's response): 14 s on 4 vCPUs (AMD EPYC).", "pydefect, finite-size charge corrections, 23 runs: 1 to 3 s each on 4 vCPUs, summing to 46 s.", "Our DFT code, HSE06 single point of the perfect supercell for the step to the valence-band top (54 atoms, 1 k-point): 25 s on 16 vCPUs (Intel Xeon).", "Our DFT code, HSE06 single point with band edges for the step to the valence-band top (2 atoms, 576 k-points): 11 s on 16 vCPUs (Intel Xeon).", "Its runs, timed or not, include those on the perfect crystal, and the semilocal search for the defect's structures."]}}